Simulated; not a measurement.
{"material": "amorphous SiO₂/largely crystalline HfO₂ with an oxide layer of P, at 3.6×10¹⁴ cations/cm²", "family": "thinner and thicker dipole layers between amorphous silica and largely crystalline hafnia", "design": {"dopant": "P", "codopant": null, "share": 50, "cations": 4}, "added_cations_1e14_per_cm2": {"P": 3.63}, "method": "Learned potentials made this structure. NEP89 quenched the two films, and PET-MAD relaxed them, and then, with every mass set to 25 u, melted the middle of the stack at 5000 K, held it at 3200 K for 4.5 ps, cooled it to 1400 K in 9 ps and then to 100 K, and relaxed it. r²SCAN at 500 eV (PAW, Γ point, dipole correction) then relaxed it for up to 12 steps, towards 0.12 eV/Å. Atoms tagged 0 stayed where the potentials put them, and those tagged 2 moved as one body. The undoped stacks' and crystalline oxides' values were calculated beforehand in the DFT code, with the same PAW files. A threshold shift is the vacuum step of a blank, which is the same stack with a layer of HfO₂, less this stack's. In trials with P alone, at eight cations a cell, no chain of bonds joined the silica to the hafnia in 3 of 16 cells. The shift of such a cell is that of two separate faces with the oxide between them, and not of a bonded gate stack. The blank's layer has as many cations as this one. What HSE06 adds to the blank is taken from a blank with eight. No cell was tested for whether bonds still join the silica to the hafnia.", "check_against_measurements": "At this dose the method failed its check. With La, Al and Y, mean shifts from the blank were 0.165 V off, where predicting no shift gives 0.166, though the three came out in the measured order. From the stack with no layer, which wasn't the check's zero, they were 0.05 V off. The measured values were interpolated or scaled from other doses, and the other elements and quantities are unchecked at this one. No measured shift was compared for P.", "limits": "There is no silicon channel, gate metal or fixed charge, and the layer was put at the interface by hand. The potentials have no explicit long-range electrostatics. PET-MAD's energies favour large dipoles more than r²SCAN's do, so it probably exaggerates differences between layers. The slab's free faces can set its gap. The melt's height is fixed by an assumed volume for each oxide, which the added thickness mostly repeats.", "note": "This is one small glass. Its step scatters from glass to glass by 0.6 to 1.2 V, depending on the layer, so only the mean of many is a prediction. A state's shares are as the DFT code divides it among the atoms, and another division would give other shares.", "zero_of_the_shifts": "The blank only adds HfO₂ to HfO₂, which should shift nothing, yet its vacuum step lies 0.21 ± 0.05 V from that of the stack with no layer, for an unknown cause. So the zero of these shifts is unsure by about that much, and those from the blank were mostly more negative than the measured ones.", "threshold_shift_of_all_cells_V": {"mean": -0.43, "standard_error": 0.091, "cells": 123, "mean_from_the_stack_with_no_layer": -0.207}, "r2SCAN": {"vacuum_step_hafnia_less_silica_eV": -0.316, "slab_gap_eV": 4.018, "highest_filled_state_shares": {"O": 0.95, "Si": 0.0, "Hf": 0.05, "P": 0.0}, "lowest_empty_state_shares": {"O": 0.39, "Si": 0.0, "Hf": 0.61, "P": 0.0}, "threshold_shift_V": -1.027, "largest_force_left_eV_per_angstrom": 0.081, "dopants": {"P": {"effective_coordination_number": 3.95, "oxygen_bond_angstrom": 1.535, "share_of_its_oxygens_on_Si": 0.25, "share_of_its_oxygens_on_Hf": 0.75}}, "Si_O_Si_bridges": 45, "oxygens_on_one_Si": 6, "O_O_bonds": 0}, "structure_from_the_learned_potentials": {"cell_angstrom": [10.5, 10.5, 28.0], "elements": "O O O O O Si Si O Si Si Si O Si Si O O O Si O Si Si O O Si Si Si O O O O O Si O O O O O O O O Si O O O Si O O O O O O O O Si O O O Si Si O Si Si Si O Si O Si O O O O O Hf O O O Hf O Hf O O O O O O O Hf O O O Hf Hf O O O O Hf O O O O O O Hf Hf O Hf O Hf O O Hf O O Hf Hf O O Hf O Hf O Hf O Hf O Hf O O Hf O Hf O O Hf O O O O O O O Hf Hf O P O O O O O O P P O O O P", "tags": "10101100000011110010110100110001001100111010000101011100101101001011011021122222121211221221222121211111111222211122211221121112221212122121121111111111111111", "positions_angstrom": [[10.116, 7.423, 10.592], [6.463, 9.793, 5.029], [8.781, 5.962, 12.311], [7.145, 3.904, 5.41], [10.12, 4.37, 14.219], [9.349, 0.789, 8.808], [5.062, 9.721, 5.867], [4.737, 3.018, 5.953], [2.286, 0.317, 5.947], [1.471, 7.931, 7.216], [6.609, 5.971, 8.302], [3.157, 4.156, 7.683], [2.193, 5.263, 11.522], [9.791, 5.885, 11.06], [1.299, 8.186, 8.814], [3.106, 4.167, 12.307], [5.326, 6.929, 7.928], [5.747, 4.28, 6.145], [2.583, 6.65, 12.193], [3.699, 2.698, 7.143], [0.431, 8.753, 10.054], [4.914, 3.486, 10.55], [3.79, 0.089, 5.311], [4.654, 3.73, 12.124], [8.681, 3.822, 5.978], [6.807, 9.943, 8.296], [9.94, 9.978, 9.589], [2.934, 0.73, 12.685], [4.597, 8.189, 5.758], [6.177, 4.528, 7.696], [0.676, 4.201, 8.322], [4.076, 2.261, 9.856], [8.748, 3.639, 7.598], [8.982, 10.395, 5.09], [0.608, 5.092, 11.628], [6.717, 6.445, 9.921], [1.889, 9.407, 6.658], [8.011, 6.479, 7.582], [9.738, 2.217, 9.519], [7.704, 0.712, 8.802], [2.158, 4.121, 8.941], [4.516, 2.015, 8.362], [4.956, 2.35, 12.909], [9.978, 0.842, 7.306], [9.97, 1.032, 5.69], [5.452, 10.163, 7.406], [8.366, 7.775, 5.267], [2.496, 2.733, 9.785], [2.732, 6.909, 6.964], [1.432, 9.374, 11.186], [0.962, 0.732, 5.083], [0.666, 10.236, 13.544], [4.456, 0.936, 10.693], [1.943, 9.923, 12.642], [9.45, 2.54, 5.331], [2.49, 1.681, 6.82], [4.675, 7.811, 11.117], [7.912, 9.303, 5.608], [3.805, 7.621, 12.474], [6.47, 9.065, 9.603], [9.066, 6.73, 6.322], [6.224, 7.855, 10.618], [4.341, 6.862, 6.618], [4.889, 5.607, 5.713], [4.491, 0.908, 12.318], [9.337, 5.275, 5.64], [9.712, 3.721, 8.879], [3.102, 8.873, 13.153], [0.046, 7.358, 6.652], [2.53, 5.333, 9.938], [9.211, 4.886, 9.902], [7.828, 9.237, 7.242], [9.54, 9.342, 21.431], [4.355, 7.139, 16.818], [1.41, 8.766, 18.363], [0.153, 0.593, 21.151], [6.872, 7.592, 22.522], [5.72, 2.342, 22.961], [4.281, 2.34, 21.441], [2.912, 9.334, 22.904], [7.465, 3.795, 17.837], [0.468, 5.843, 22.967], [2.049, 5.889, 17.855], [5.721, 5.846, 22.961], [10.151, 5.413, 16.395], [6.658, 8.382, 17.78], [6.872, 4.093, 22.527], [2.911, 5.837, 22.915], [5.725, 4.895, 12.58], [0.154, 4.091, 21.154], [9.537, 2.343, 21.434], [0.773, 7.289, 17.033], [2.875, 0.591, 20.956], [5.401, 4.09, 21.145], [2.912, 2.333, 22.92], [6.632, 0.588, 18.215], [9.539, 5.843, 21.43], [4.66, 4.894, 14.802], [0.468, 2.34, 22.971], [9.458, 5.801, 19.198], [4.382, 2.541, 19.246], [0.961, 3.544, 18.574], [4.857, 0.198, 16.468], [5.828, 4.26, 18.722], [8.959, 6.04, 14.23], [4.21, 5.702, 19.408], [9.76, 9.726, 14.83], [5.402, 7.589, 21.136], [4.283, 5.839, 21.44], [2.878, 7.578, 20.955], [8.159, 2.346, 22.899], [8.282, 7.429, 18.76], [7.003, 8.327, 12.056], [6.584, 6.156, 18.864], [1.62, 7.588, 22.54], [1.619, 4.088, 22.547], [8.128, 4.092, 20.942], [9.322, 7.693, 17.125], [2.705, 4.213, 18.85], [8.128, 0.597, 20.942], [6.869, 0.593, 22.524], [9.02, 9.255, 19.347], [4.96, 7.467, 18.6], [8.159, 9.343, 22.892], [9.504, 3.966, 18.247], [9.195, 2.319, 19.327], [4.462, 0.622, 18.356], [2.876, 4.08, 20.963], [0.469, 9.34, 22.968], [4.285, 9.339, 21.433], [4.88, 7.026, 13.578], [1.621, 0.588, 22.542], [6.951, 5.928, 14.52], [0.156, 7.593, 21.146], [6.585, 9.822, 16.448], [5.721, 9.342, 22.954], [8.16, 5.846, 22.894], [9.599, 7.847, 14.415], [8.13, 7.59, 20.939], [4.439, 9.334, 19.241], [0.835, 9.564, 16.191], [5.399, 0.592, 21.139], [8.607, 0.553, 18.656], [3.21, 5.657, 16.106], [4.23, 4.249, 17.396], [0.231, 4.13, 15.627], [2.518, 0.433, 17.698], [8.23, 10.2, 13.263], [10.013, 3.007, 16.365], [5.678, 10.348, 12.726], [6.578, 8.923, 14.54], [1.843, 6.93, 15.445], [5.579, 5.685, 13.927], [6.912, 9.464, 13.151], [8.487, 10.497, 16.307], [1.746, 4.1, 15.61], [0.09, 0.495, 18.075], [1.229, 10.118, 17.637]]}, "structure_after_r2SCAN": {"cell_angstrom": [10.5, 10.5, 28.0], "elements": "O O O O O Si Si O Si Si Si O Si Si O O O Si O Si Si O O Si Si Si O O O O O Si O O O O O O O O Si O O O Si O O O O O O O O Si O O O Si Si O Si Si Si O Si O Si O O O O O Hf O O O Hf O Hf O O O O O O O Hf O O O Hf Hf O O O O Hf O O O O O O Hf Hf O Hf O Hf O O Hf O O Hf Hf O O Hf O Hf O Hf O Hf O Hf O O Hf O Hf O O Hf O O O O O O O Hf Hf O P O O O O O O P P O O O P", "tags": "10101100000011110010110100110001001100111010000101011100101101001011011021122222121211221221222121211111111222211122211221121112221212122121121111111111111111", "positions_angstrom": [[10.057, 7.347, 10.612], [6.463, 9.793, 5.029], [8.728, 5.837, 12.41], [7.145, 3.904, 5.41], [9.673, 3.869, 13.968], [9.367, 0.761, 8.822], [5.062, 9.721, 5.867], [4.737, 3.018, 5.953], [2.286, 0.317, 5.947], [1.471, 7.931, 7.216], [6.609, 5.971, 8.302], [3.157, 4.156, 7.683], [2.138, 5.18, 11.541], [9.711, 5.816, 11.151], [1.27, 8.158, 8.818], [3.018, 4.043, 12.312], [5.326, 6.929, 7.928], [5.747, 4.28, 6.145], [2.568, 6.549, 12.213], [3.699, 2.698, 7.143], [0.386, 8.67, 10.083], [4.84, 3.392, 10.557], [3.79, 0.089, 5.311], [4.574, 3.605, 12.131], [8.681, 3.822, 5.978], [6.807, 9.943, 8.296], [9.942, 9.935, 9.591], [2.859, 0.583, 12.699], [4.597, 8.189, 5.758], [6.177, 4.528, 7.696], [0.676, 4.201, 8.322], [4.005, 2.191, 9.843], [8.748, 3.639, 7.598], [8.982, 10.395, 5.09], [0.561, 5.031, 11.661], [6.709, 6.405, 9.906], [1.889, 9.407, 6.658], [8.011, 6.479, 7.582], [9.755, 2.197, 9.511], [7.716, 0.688, 8.824], [2.149, 4.095, 8.936], [4.516, 2.015, 8.362], [4.867, 2.212, 12.89], [9.978, 0.842, 7.306], [9.97, 1.032, 5.69], [5.452, 10.163, 7.406], [8.366, 7.775, 5.267], [2.438, 2.675, 9.726], [2.732, 6.909, 6.964], [1.369, 9.249, 11.25], [0.962, 0.732, 5.083], [0.644, 10.01, 13.672], [4.311, 0.841, 10.656], [1.892, 9.761, 12.719], [9.45, 2.54, 5.331], [2.49, 1.681, 6.82], [4.687, 7.717, 11.183], [7.912, 9.303, 5.608], [3.799, 7.494, 12.527], [6.392, 9.023, 9.548], [9.066, 6.73, 6.322], [6.196, 7.811, 10.579], [4.341, 6.862, 6.618], [4.889, 5.607, 5.713], [4.396, 0.784, 12.28], [9.337, 5.275, 5.64], [9.709, 3.71, 8.891], [3.088, 8.739, 13.209], [0.046, 7.358, 6.652], [2.512, 5.274, 9.966], [9.185, 4.843, 9.928], [7.828, 9.237, 7.242], [9.018, 8.409, 21.151], [3.64, 6.366, 16.638], [0.987, 7.878, 18.302], [-0.369, -0.341, 20.871], [6.349, 6.658, 22.242], [5.198, 1.409, 22.681], [3.759, 1.407, 21.161], [2.39, 8.4, 22.623], [6.976, 2.87, 17.545], [-0.054, 4.909, 22.687], [1.572, 4.952, 17.624], [5.199, 4.912, 22.681], [9.726, 4.453, 16.276], [6.159, 7.456, 17.439], [6.35, 3.159, 22.247], [2.389, 4.903, 22.635], [5.648, 4.759, 12.576], [-0.369, 3.157, 20.874], [9.015, 1.409, 21.154], [0.322, 6.412, 16.977], [2.353, -0.343, 20.676], [4.878, 3.157, 20.865], [2.39, 1.399, 22.64], [6.199, -0.339, 18.1], [9.017, 4.909, 21.15], [4.492, 4.596, 14.728], [-0.054, 1.406, 22.691], [8.981, 4.894, 18.876], [3.897, 1.669, 18.958], [0.484, 2.605, 18.216], [4.469, -0.595, 16.291], [5.339, 3.352, 18.411], [8.87, 5.783, 14.401], [3.735, 4.771, 19.114], [9.568, 9.476, 14.77], [4.88, 6.655, 20.856], [3.761, 4.905, 21.16], [2.356, 6.645, 20.675], [7.637, 1.412, 22.619], [7.769, 6.495, 18.425], [7.069, 8.302, 11.911], [6.098, 5.239, 18.543], [1.098, 6.654, 22.26], [1.096, 3.154, 22.267], [7.606, 3.159, 20.662], [8.814, 6.652, 16.681], [2.226, 3.246, 18.57], [7.606, -0.337, 20.662], [6.347, -0.341, 22.244], [8.57, 8.269, 19.02], [4.461, 6.57, 18.34], [7.637, 8.409, 22.612], [9.038, 3.058, 17.896], [8.722, 1.454, 19.052], [4.064, -0.273, 18.19], [2.354, 3.146, 20.683], [-0.053, 8.406, 22.688], [3.763, 8.405, 21.153], [4.791, 6.817, 13.657], [1.098, -0.345, 22.262], [6.818, 5.653, 14.601], [-0.366, 6.659, 20.866], [6.212, 9.082, 16.308], [5.198, 8.409, 22.674], [7.638, 4.913, 22.614], [9.301, 7.693, 14.227], [7.608, 6.657, 20.659], [3.986, 8.409, 19.002], [0.442, 8.702, 16.143], [4.876, -0.341, 20.859], [8.208, -0.347, 18.458], [2.701, 4.794, 15.841], [3.705, 3.372, 17.048], [-0.238, 3.316, 15.275], [2.143, -0.475, 17.556], [8.115, 10.164, 13.259], [9.565, 2.093, 15.873], [5.622, 10.239, 12.584], [6.427, 8.682, 14.305], [1.134, 6.04, 15.265], [5.459, 5.456, 13.968], [6.854, 9.374, 13.03], [8.138, 9.807, 16.322], [1.287, 3.27, 15.257], [-0.254, -0.366, 18.032], [0.852, 9.232, 17.57]]}, "run_times": ["melt and quench of 2 cells with the learned potential PET-MAD, 64 runs (158 atoms): 2,179 to 6,415 s each on 4 vCPUs (AMD EPYC, Intel Xeon).", "r²SCAN relaxation, 128 runs (158 atoms): 103 to 735 s each on 16 vCPUs (AMD EPYC, Intel Xeon).", "HSE06 single point, 4 runs (158 atoms): 361 to 470 s each on 16 vCPUs (AMD EPYC)."]}